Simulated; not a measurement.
{"fragment": "HN(CH3)2", "formula": "C2H7N", "face": "β-Mo₂N(001)", "about": "Part of a network of reactions for the thermal atomic layer deposition of Mo2N on itself. The slab was cut from the crystal at rev-vdW-DF2's lattice (a = 4.244, c = 7.987 Å), and is 10.3 Å thick, with its lowest 67% of atoms held and Mo and N outermost. In rev-vdW-DF2 it had the lowest surface energy of 12 endings with the film's own formula, of 8 low-index faces that aren't polar, each in its smallest cell. In rev-vdW-DF2's tests of this slab with Cl, CO and an adatom, a finer k-mesh than the energies' moved an energy of adsorption by up to 0.03 eV (1.3%), a wider cell (where the site was the same) by 0.01 eV (0.4%), and more held layers by 0.01 eV (0.6%), where the percentages are of those energies' mean size. In rev-vdW-DF2 3.5% of the bulk crystal's phonon modes are imaginary, down to 125i cm⁻¹, so it may distort, though this slab didn't. By that functional's static energies this ending would take up more N wherever the film is stable, so a lone fragment here binds to a face that would probably be partly covered. Vibrations are taken on a rigid slab, so by the reduced mass the stretch of a bond to one of its N, other than H's, can be a quarter or more too low. The film is taken to be this form of the crystal, though it may grow in another, or be amorphous.", "method": "Plane-wave PAW DFT. rev-vdW-DF2 made the structures and vibrations, from starts that learned potentials proposed, and r²SCAN+rVV10, optB88-vdW and RPBE are single points on those structures. optB88-vdW is close kin to rev-vdW-DF2, so their agreement shows little, and RPBE has no dispersion, so it binds large fragments too weakly. A star marks what is adsorbed. Each fragment is alone in its cell on a clean face, where a film that grows is crowded and rough. Energies are electronic, with no zero-point energy unless they say so. The slab is Mo72N36, with its lowest 72 atoms held, in a cell of 1.08 nm² by 27.5 Å, with a dipole correction. Its k-mesh is 2×2 shifted for structures and 3×3 shifted for energies, which are extrapolated from a Gaussian smearing of 0.2 eV. Each energy had a search for lower electronic states. rev-vdW-DF2's also tested for a magnet, and the other methods have spin only where it found one. Free molecules and solids were relaxed in rev-vdW-DF2 too, in cells and meshes of their own, and each method has one cutoff for them and the slab. Atoms count as bonded within 1.22 times the sum of their covalent radii plus 0.1 Å, and hollows of different stacking aren't told apart. Wavenumbers are with the slab held still, so by the reduced mass the stretch of a bond to one of its atoms is too low, by up to about half where that atom is much the lighter.", "search": "The learned potential PET-MAD relaxed 112 starts, which were made by docking it at random sites. It then tried 64 changes to the lowest. Another learned potential relaxed 144 more starts. DFT relaxed 5 of the proposed structures.", "known_errors": ["Against 9 binding energies of H, O and small molecules on Ru, Rh and Ir, derived from measurements, the mean absolute error was 0.33 eV (29% of the mean size) in rev-vdW-DF2, 0.49 (43%) in r²SCAN+rVV10, 0.33 (29%) in optB88-vdW and 0.29 (25%) in RPBE. In rev-vdW-DF2, all of them were too strong. RPBE's error is mostly that of NH₃ and two alkanes, which it binds too weakly or not at all. In rev-vdW-DF2, 7 differences between them of over 0.2 eV (0.61 on average) were 25% off, and 100% had the right sign. So rev-vdW-DF2 missed our pass mark (0.2 eV and 25%, with differences under 50% off and 85% right in sign). Trends between faces are barely tested. No measured case had a halogen, a precursor or a large ligand, or was on Mo or a compound.", "A random 75 early fragments were searched again, about three times as hard and from another seed. In rev-vdW-DF2 that found a state over 0.1 eV lower (3% of a mean formation energy) in 6 of them, by at most 0.8 eV. The larger ones among them had had about 50 to 65 starts on PET-MAD, where later ones have 112."], "adsorption_energy_eV": {"reaction": "HN(CH3)2(g) → HN(CH3)2*", "rev-vdW-DF2": -1.51, "r²SCAN+rVV10": -1.63, "optB88-vdW": -1.57, "RPBE": -0.55, "range": "1.08 eV, 82% of their mean size (0.12 eV without RPBE)", "signs": "agree"}, "formation_energy_eV": {"reaction": "2 CH4(g) + NH3(g) → HN(CH3)2* + 2 H2(g)", "rev-vdW-DF2": 0.38, "r²SCAN+rVV10": 0.48, "optB88-vdW": 0.31, "RPBE": 1.64, "range": "1.33 eV, 189% of their mean size (0.17 eV without RPBE)", "signs": "agree"}, "desorption": {"about": "Whole, by detailed balance with an ideal gas, assuming that every collision sticks with no barrier, on 15 sites a nm². It may react sooner. The adsorbate's atoms vibrate harmonically on a rigid slab, with imaginary modes and those under 50 cm⁻¹ raised to that, which understates the entropy of what is loosely bound.", "°C": [200, 300, 400], "rev-vdW-DF2_zero_point_change_on_adsorbing_eV": 0.07, "free_energy_of_adsorption_at_10_Pa_eV": {"rev-vdW-DF2": [-0.19, 0.07, 0.33], "r²SCAN+rVV10": [-0.31, -0.05, 0.2], "optB88-vdW": [-0.25, 0.01, 0.27], "RPBE": [0.77, 1.03, 1.28]}, "log10_rate_constant_per_s": {"rev-vdW-DF2": [2.1, 4.7, 6.4], "r²SCAN+rVV10": [0.8, 3.6, 5.5], "optB88-vdW": [1.5, 4.1, 6.0], "RPBE": [12.3, 13.1, 13.6], "range": [11.5, 9.5, 8.1], "range_without_RPBE": [1.3, 1.1, 0.9]}}, "in_rev-vdW-DF2": {"bonded": "N to 1 Mo", "bonds_to_the_slab_Å": {"N5–Mo(s)": [2.3]}, "own_bonds_Å": {"C1–N5": 1.48, "N5–C7": 1.48}, "bader_charge_e": 0.01, "bader_charges_e": {"C1": 0.29, "N5": -1.0, "C7": 0.31}, "work_function_eV": {"clean": 4.15, "with_it": 3.41}, "d_band_centre_of_the_bonded_atoms_when_clean_eV": -0.35, "largest_move_of_a_slab_atom_Å": 0.06, "wavenumbers_cm-1": "54 73 99 195 233 263 273 366 443 877 962 990 1037 1102 1175 1222 1378 1390 1403 1415 1434 1441 1446 2903 2912 2970 2978 3008 3019 3283", "structure_Å": "C1 0.00 0.00 2.75; H2 0.82 0.58 2.30; H3 0.19 -1.07 2.59; H4 -0.04 0.21 3.83; N5 -1.27 0.36 2.09; H6 -1.38 1.39 2.16; C7 -2.41 -0.25 2.80; H8 -2.39 -1.34 2.64; H9 -3.36 0.14 2.38; H10 -2.37 -0.03 3.88; Mo(s) -1.28 0.20 -0.21"}, "run_times": ["a search for a fragment's poses with the learned potential PET-MAD (118 atoms): 500 s on 16 vCPUs (AMD EPYC).", "relaxations with a learned potential, and not DFT (118 atoms): 17 s on one shared H100.", "rev-vdW-DF2 relaxation of a slab, 6 runs (108 to 118 atoms): 56 to 559 s each on 16 vCPUs (AMD EPYC, Intel Xeon).", "rev-vdW-DF2 single point on a slab, with a search for lower electronic states, 3 runs (108 to 118 atoms): 31 to 1,487 s each on 16 vCPUs (AMD EPYC, Intel Xeon).", "r²SCAN+rVV10 single point on a slab, with a search for lower electronic states, 2 runs (108 to 118 atoms): 227 to 241 s each on 16 vCPUs (AMD EPYC).", "optB88-vdW single point on a slab, with a search for lower electronic states, 2 runs (108 to 118 atoms): 95 to 104 s each on 16 vCPUs (AMD EPYC, Intel Xeon).", "RPBE single point on a slab, with a search for lower electronic states, 2 runs (108 to 118 atoms): 54 to 122 s each on 16 vCPUs (AMD EPYC, Intel Xeon).", "rev-vdW-DF2 force constants of an adsorbate by finite differences in the DFT code, 2 runs (118 atoms): 743 to 2,106 s each on 16 vCPUs (AMD EPYC, Intel Xeon)."]}